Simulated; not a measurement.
{"property": "core-level binding energies and their shifts (XPS)", "surface": "Ir(111), with a quarter layer of O in fcc hollows (2×2)", "species": "GeCl4 (germanium tetrachloride), after a reaction on the surface. It is split into ClGe (bonded to the surface's Ir) and 3 × Cl (bonded to the surface's Ir). Within the adsorbate 3 Ge–Cl bonds opened.", "structure_from": "r²SCAN+rVV10 in our DFT code relaxed it, after a search with a learned potential. That search was for the whole adsorbate and met this product on the way, so other products may lie lower, and the barrier to it wasn't calculated. In that functional it lies at -2.56 eV from the clean slab and the free adsorbate.", "series": ["Core levels of the products of the adsorption of the compounds MCl4 on Ir(111), with a quarter layer of O in fcc hollows (2×2), changing the central atom M"], "slab": "The slab was cut from the bulk crystal, with 4 atomic layers. The lowest 2 are held at the bulk's places. Here its cell has 64 Ir, 4 O, Ge and 4 Cl in all, on 1.02 nm², which makes 0.98 of the added species per nm².", "definition": "A binding energy is the energy that takes one electron out of that atom's core shell, with the other electrons relaxed and the nuclei held, as in the main line of an X-ray photoelectron spectrum (XPS). It counts from the Fermi level. For a shift from a gas, the clean face's work function is added. A shift is this line less the other, so that a positive one is a higher binding energy. Its initial-state part is the change in the depth of the shell's Kohn–Sham level without a hole, and its final-state part is the rest, which is negative where the hole is better screened. Satellites, multiplets and vibrations are left out.", "method": "Plane-wave PAW DFT in VASP 6.6.1, in r²SCAN, RPBE and PBEsol, all on that one structure, with a cutoff of 450 eV, real-space projectors, Gaussian smearing of 0.15 eV, a shifted 3×3 mesh, and the Coulomb kernel cut off across the vacuum. The PAW files are Ir, O, Ge_d and Cl_GW. Each energy is the difference of two self-consistent total energies, with and without the hole (ΔSCF). The hole is spherical and has no spin, and the rest of the core is frozen. The runs have no spin. The electron goes to the Fermi level. Our own classical correction, for a charge and its mirror image with the calculated dipole, takes out the repulsion of the hole's periodic images. Ge's 3d shell is in the valence, so a hole in its 3p shell stands in for one in 3d. Charges are Bader's, from critic2, and count the hole's own. They're only a rough guide to a shift, since a hole makes its atom's basin swell, and the border between two atoms of one element moves easily. So a species' gain of Bader electrons overstates what the hole draws from the slab, most of all where its atom is bonded to the surface. A bond here is a distance within about 0.4 Å of the sum of two covalent radii.", "scale": "The calculation gives only differences, so each functional is made to match one measured line of each element, which no shift depends on: Ge 3d5/2 at 36.85 eV in GeH4 gas (our estimate from the unresolved doublet's 36.9 eV in Perry and Jolly, 1973, on a later calibration); Cl 2p3/2 at 207.39 eV in HCl gas (as given by Beach, 1985); Ir 4f7/2 at 60.8 eV from the Fermi level in iridium (as given by the X-Ray Data Booklet).", "known_errors": "Our lab check was on faces of metals, clean and with atoms or small molecules. r²SCAN missed 19 measured shifts of the substrate's own top atoms by 0.07 eV on average, or 20% of their mean size (RPBE by 0.06 eV and PBEsol by 0.06 eV), and by 0.1 at most, and had the right sign in 15 of the 15 of 0.2 eV or more. It missed 34 binding energies by 0.20 eV on average, or 0.05% (RPBE by 0.26 eV and PBEsol by 0.27 eV), and by 0.7 at most. In a change of those from one species or surface to another it missed by 0.29 eV, or 23% of the changes' mean size. That met our own marks. It had no case like this one, with such a species on this sort of substrate, so these values' errors may be larger. On the molecules by which we chose the PAW files, r²SCAN's shifts differed on average from those of all-electron PySCF, whose whole core relaxes, by 0.04 eV for Ge (1%; 5 molecules; 0.10 eV in the final-state part alone) and 0.09 eV for Cl (3%; 7 molecules; 0.03 eV in the final-state part alone). No all-electron calculation has tested the frozen core of Ir. In tests on Al, Cu or Ru, a line moved by 0.02 eV on average and 0.07 at most with the holes twice as far apart, at the same coverage (6 holes, in PBEsol); by 0.01 eV on average and 0.02 at most with a finer k-mesh (6 holes, in PBEsol); by 0.04 eV on average and 0.14 at most with a cutoff of 600 eV and exact projectors (6 holes, in r²SCAN). At the top of a tall species the holes' distance moved one by 0.11 eV. No thicker slab of a metal was tested. No shift of a surface species from a free molecule was checked against measurements, and such a one also has the error of the face's vacuum level. The lines are for this coverage, and include the field of the species in the other cells. In three PBEsol tests outside metals, a quarter of the coverage moved a line by 0.14 to 0.37 eV, or 14 to 27% of the species' change to the vacuum level. A line also depends on its structure: bonds 0.02 Å shorter moved one molecule's Hf 4f by 0.22 eV.", "substrate": {"about": "Its own lines are of a hole in a supercell of 64 atoms of the bulk crystal, at the slab's calculated lattice. The scales' crystals have lattices of their own, so even a pure metal's line can differ a little from the one that sets its scale.", "binding_energy_eV": {"Ir 4f7/2": {"r²SCAN": 60.81, "RPBE": 60.81, "PBEsol": 60.81}}, "clean_face's_work_function_eV": {"r²SCAN": 5.71, "RPBE": 5.47, "PBEsol": 5.73}, "work_function_with_the_species_in_r²SCAN_eV": 6.18}, "lines": [{"line": "Ge 3d5/2", "atom": "Ge1", "which_is": "Ge in ClGe, bonded to Cl, and to 3 Ir of the surface", "atoms_like_it_with_itself": 1, "bond_lengths_ang": {"Cl": [2.1], "surface Ir": [2.43, 2.44, 2.44]}, "height_over_the_clean_face's_outermost_heavy_atom_ang": 0.7, "binding_energy_eV": {"r²SCAN": 29.53, "RPBE": 29.65, "PBEsol": 29.63}, "shifts": [{"from": "free GeCl4's Ge bonded to 4 Cl", "eV": {"r²SCAN": -4.18, "RPBE": -4.11, "PBEsol": -3.9}, "initial-state_part_in_r²SCAN_eV": -1.0, "final-state_part_in_r²SCAN_eV": -3.18}], "in_r²SCAN": {"bader_charge_without_and_with_the_hole_e": [1.1, 0.89], "species'_gain_of_bader_electrons_with_the_hole": 1.15, "correction_for_the_hole's_images_already_included_eV": 0.0}}, {"line": "Cl 2p3/2", "atom": "Cl2", "which_is": "Cl, bonded to Ir of the surface", "atoms_like_it_with_itself": 3, "bond_lengths_ang": {"surface Ir": [2.31]}, "height_over_the_clean_face's_outermost_heavy_atom_ang": 1.1, "binding_energy_eV": {"r²SCAN": 196.88, "RPBE": 197.04, "PBEsol": 197.09}, "shifts": [{"from": "free GeCl4's Cl bonded to Ge", "eV": {"r²SCAN": -3.92, "RPBE": -3.9, "PBEsol": -3.68}, "initial-state_part_in_r²SCAN_eV": -0.9, "final-state_part_in_r²SCAN_eV": -3.02}], "in_r²SCAN": {"bader_charge_without_and_with_the_hole_e": [-0.4, 0.06], "species'_gain_of_bader_electrons_with_the_hole": 0.67, "correction_for_the_hole's_images_already_included_eV": -0.01}}, {"line": "Cl 2p3/2", "atom": "Cl3", "which_is": "Cl in ClGe, bonded to Ge", "atoms_like_it_with_itself": 1, "bond_lengths_ang": {"Ge": [2.1]}, "height_over_the_clean_face's_outermost_heavy_atom_ang": 2.8, "binding_energy_eV": {"r²SCAN": 198.24, "RPBE": 198.33, "PBEsol": 198.34}, "shifts": [{"from": "free GeCl4's Cl bonded to Ge", "eV": {"r²SCAN": -2.56, "RPBE": -2.61, "PBEsol": -2.43}, "initial-state_part_in_r²SCAN_eV": 0.04, "final-state_part_in_r²SCAN_eV": -2.6}], "in_r²SCAN": {"bader_charge_without_and_with_the_hole_e": [-0.41, 0.09], "species'_gain_of_bader_electrons_with_the_hole": 0.86, "correction_for_the_hole's_images_already_included_eV": -0.06}}, {"line": "Ir 4f7/2", "atom": "Ir4", "which_is": "surface Ir bonded to O and 9 Ir, and to Ge of the species", "atoms_like_it_with_itself": 3, "bond_lengths_ang": {"O": [2.06], "Ir": "2.70 to 2.79", "species Ge": [2.43]}, "height_over_the_clean_face's_outermost_heavy_atom_ang": -1.2, "binding_energy_eV": {"r²SCAN": 60.69, "RPBE": 60.68, "PBEsol": 60.69}, "shifts": [{"from": "the substrate's own line", "eV": {"r²SCAN": -0.12, "RPBE": -0.12, "PBEsol": -0.12}, "initial-state_part_in_r²SCAN_eV": -0.25, "final-state_part_in_r²SCAN_eV": 0.13}], "in_r²SCAN": {"bader_charge_without_and_with_the_hole_e": [0.11, -0.04], "correction_for_the_hole's_images_already_included_eV": 0.0}}, {"line": "Ir 4f7/2", "atom": "Ir5", "which_is": "surface Ir bonded to 9 Ir, and to Cl of the species", "atoms_like_it_with_itself": 3, "bond_lengths_ang": {"Ir": "2.69 to 2.74", "species Cl": [2.31]}, "height_over_the_clean_face's_outermost_heavy_atom_ang": -1.2, "binding_energy_eV": {"r²SCAN": 60.55, "RPBE": 60.57, "PBEsol": 60.58}, "shifts": [{"from": "the substrate's own line", "eV": {"r²SCAN": -0.26, "RPBE": -0.24, "PBEsol": -0.23}, "initial-state_part_in_r²SCAN_eV": -0.31, "final-state_part_in_r²SCAN_eV": 0.05}], "in_r²SCAN": {"bader_charge_without_and_with_the_hole_e": [0.14, -0.03], "correction_for_the_hole's_images_already_included_eV": 0.0}}], "agreement_of_the_functionals": {"shifts_whose_sign_they_agree_on": 5, "shifts_whose_sign_they_disagree_on": 0, "their_mean_span": "0.15 eV, or 7% of the shifts' mean size"}, "clean_face's_top_atoms'_binding_energies_in_r²SCAN_eV": ["Ir bonded to O and 9 Ir, 1.2 Å deep: 60.71", "Ir bonded to 9 Ir, 1.3 Å deep: 60.08", "Ir bonded to 12 Ir, 3.4 Å deep: 60.88"], "structure": {"about": "In Å, with z along the outward normal. The atoms with lines are numbered, and the rest of the species and the slab's nearest atoms follow.", "cell_ang": [[10.844, 0.0, 0.0], [-5.422, 9.391, 0.0], [0.0, 0.0, 21.0]], "atoms": ["Ge1 0.00 0.00 0.00", "Cl2 -2.80 1.62 0.42", "Cl3 0.00 0.00 2.10", "Ir4 -1.35 -0.78 -1.87", "Ir5 -2.73 1.58 -1.89", "Cl 2.78 1.63 0.42", "Cl -0.02 -3.22 0.42", "O -2.80 -1.62 -0.67", "Ir 2.74 1.58 -1.89", "Ir 0.00 -3.16 -1.89", "Ir 1.36 -0.78 -1.87", "Ir 0.00 1.56 -1.87", "Ir -5.42 1.47 -1.92", "Ir -3.98 3.96 -1.92", "Ir -4.05 2.34 -4.13", "Ir 0.00 0.00 -4.09", "Ir -1.36 2.34 -4.12", "Ir -2.70 0.01 -4.12", "Ir -1.40 3.97 -1.91", "Ir -4.14 -0.77 -1.91", "Ir -1.34 -2.35 -4.12", "Ir -2.74 -3.20 -1.91", "O -5.42 3.13 -0.78", "O 2.80 -1.62 -0.67", "O -5.42 -6.15 -0.67", "Ir -1.44 -5.43 -1.93", "Ir -4.02 -5.42 -1.91"]}, "run_times": ["the ground state of a slab in VASP, in PBEsol and then RPBE and then r²SCAN (73 atoms): 2,340 s on 16 vCPUs (Intel Xeon).", "a core hole of a slab in VASP, in PBEsol and then RPBE and then r²SCAN, 5 runs (73 atoms): 1,550 to 2,666 s each on 16 vCPUs (AMD EPYC, Intel Xeon)."]}